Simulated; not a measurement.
{"formula": "Fe2Mo2O7(SeO3)2·H2O", "space_group": "C2/c", "property": "relaxed structure and formation energy", "method": {"name": "r²SCAN+U (U = 2.5 eV on Fe and 2.7 eV on Mo)", "program": "dft", "known_error": "On oxides and halides with a U in our tests, it missed measured formation enthalpies by 0.03 eV per atom and volumes by 1% on average. Its competing phases and elements may have used any of our builds. Put on one zero, their energies agreed within 0.13 meV per atom in nine of ten, but about one magnetic run in fifty ended in another state."}, "notes": ["A learned potential took the relaxation's first steps, and DFT finished it. No distortion of lower symmetry was looked for, except any that an order of spins or orbitals brings, so the crystal may be unstable against one.", "The hull is built from a list of measured and predicted phases of these elements, in the same method. Most of those were relaxed by a learned potential and then loosely by DFT, which in a few left the potential's cell as it was.", "The energies of the metals with a U, and of O₂, F₂ and Cl₂, each have a shift that is fitted to measured formation enthalpies.", "A label such as O1 counts that element's sites, in the structure's order.", "Our list of phases has no other structure of this formula, so none was compared.", "Its gap is called direct or indirect in the zone of the magnetic cell, which is twice as large as the crystal's primitive cell and folds its bands.", "In our tests on oxides, the gap in r²SCAN with a U missed measured ones by 0.5 eV on average, and was about as often too wide as too narrow.", "r²SCAN+U can choose the wrong magnetic order, or give one to a crystal that really has none."], "structure": {"cell": {"a": 19.921, "b": 5.473, "c": 13.501, "beta": 132.24}, "sites": [["Fe", "8f", 0.2322, 0.1498, 0.3739], ["Mo", "8f", 0.1045, 0.1411, 0.9126], ["H", "8f", 0.0319, 0.2853, 0.2345], ["Se", "8f", 0.1234, 0.3511, 0.6738], ["O", "4e", 0, 0.1797, 0.25], ["O", "4e", 0, 0.7107, 0.25], ["O", "8f", 0.065, 0.0655, 0.987], ["O", "8f", 0.1322, 0.3903, 0.2517], ["O", "8f", 0.1417, 0.1283, 0.7817], ["O", "8f", 0.1688, 0.4024, 0.9978], ["O", "8f", 0.1891, 0.1083, 0.4769], ["O", "8f", 0.2252, 0.3282, 0.7187]], "relaxed_in": "r²SCAN+U (U = 2.5 eV on Fe and 2.7 eV on Mo)", "before_relaxation": {"source": "a calculated one from the Materials Project", "space_group": "C2/c", "cell": {"a": 20.162, "b": 5.57, "c": 13.77, "beta": 131.88}, "sites": [["Fe", "8f", 0.2335, 0.1507, 0.3777], ["Mo", "8f", 0.1042, 0.1457, 0.9095], ["H", "8f", 0.0306, 0.2657, 0.2317], ["Se", "8f", 0.1244, 0.3525, 0.6762], ["O", "4e", 0, 0.1618, 0.25], ["O", "4e", 0, 0.6985, 0.25], ["O", "8f", 0.0651, 0.0692, 0.9852], ["O", "8f", 0.1339, 0.3884, 0.2539], ["O", "8f", 0.1437, 0.1281, 0.7842], ["O", "8f", 0.1701, 0.4034, 0.997], ["O", "8f", 0.1881, 0.109, 0.4749], ["O", "8f", 0.2243, 0.3274, 0.7149]]}}, "values": {"formation_energy_eV_per_atom": -1.483, "energy_above_hull_meV_per_atom": 0, "band_gap_eV": 2.62, "gap_is_direct": false, "least_direct_gap_eV": 2.65, "density_g_per_cm3": 4.19, "volume_Å3_per_atom": 12.38, "magnetic_order": "antiferromagnetic", "kind_of_order_is_decided_in_this_method": true, "net_moment_μB_per_formula_unit": 0.0, "dimensions_of_bonding": 3, "is_polar": false, "nearest_neighbours_Å": {"H–O": 0.98, "Mo–O": 1.69, "Se–O": 1.69, "Fe–O": 1.93}, "neighbours": {"Fe": "6 O at 1.93 to 2.08 Å [FeO₆ octahedron, angles 74 to 104°]", "Mo": "5 O (4 at 1.69 to 1.91 and 1 at 2.33 Å) [1 more O at 2.47 Å]", "H": "1 O at 0.98 Å, facing 1 O at 1.93 Å (O–H···O 156°)", "Se": "3 O (1 at 1.69, 1 at 1.70 and 1 at 1.74 Å) [SeO₃ trigonal pyramid]", "O1": "2 H at 0.98 Å (108° apart)", "O2": "2 Mo at 1.91 Å (130° apart)", "O3": "1 Mo at 1.69 Å", "O4 and O8": "1 Se at 1.69 to 1.70 Å and 1 Fe at 1.93 to 2.00 Å (Se–O–Fe 134 to 135°)", "O5": "1 Se at 1.74 Å, 1 Fe at 2.02 Å (Se–O–Fe 130°) and 1 Mo at 2.33 Å", "O6": "1 Mo at 1.74 Å and 1 Fe at 2.03 Å (Mo–O–Fe 166°)", "O7": "1 Mo at 1.87 Å and 2 Fe at 2.01 and 2.08 Å"}, "shortest_distances_of_other_pairs_Å": {"Fe–Fe": 3.17, "Fe–Mo": 3.33, "Mo–Mo": 3.47}, "lowest_mixture_of_other_formulas": [{"formula": "Fe2(SeO3)3·H2O", "space_group": "P2_1/c", "share_of_atoms": 0.386, "formation_energy_eV_per_atom": -1.174, "structure_is_from": "the Materials Project"}, {"formula": "Fe2Mo3O12", "space_group": "Pbcn", "share_of_atoms": 0.258, "formation_energy_eV_per_atom": -1.854, "structure_is_from": "the Materials Project"}, {"formula": "MoO3", "space_group": "P2_1/c", "share_of_atoms": 0.182, "formation_energy_eV_per_atom": -1.901, "structure_is_from": "the Materials Project"}, {"formula": "Fe2(SeO3)3·3H2O", "space_group": "R3c", "share_of_atoms": 0.174, "formation_energy_eV_per_atom": -1.157, "structure_is_from": "the Materials Project"}], "energy_above_that_mixture_meV_per_atom": -5}, "measured": ["Measured at an unlisted temperature: a = 19.898 Å, b = 5.469 Å, c = 13.400 Å and β = 132.14° (Zhang et al., Inorganic Chemistry, 2009; COD 4303894). The relaxed volume is 0.8% larger. Only the cell is compared, since that entry's coordinates are uncertain.", "Measured: density 4.223 g/cm³ (calculated from cell, X-ray diffraction).", "Measured: volume 12.29 Å³/atom (293 K, diffraction)."], "notes_on_the_results": {"notes": ["Through its 6 O, Fe shares edges with 1 Fe and 1 Mo, and corners with 2 Mo and 3 Se. Through its 5 O, Mo shares an edge with 1 Fe, and corners with 2 Fe, 1 Mo (Mo–O–Mo 130°) and 1 Se. Through its 3 O, Se shares corners with 3 Fe and 1 Mo.", "The formation energy is relative to Fe's fitted energy, Mo's fitted energy, H₂ molecules, trigonal Se and O₂'s fitted energy.", "The MoO₃ in the mixture lies 29 meV per atom below a measured form, which is in space group Pnma (COD 9014987).", "The relaxed crystal is itself among the listed phases, one from the Materials Project, and the Materials Project or the COD lists a sample in its space group.", "Occupations of the d shells' natural orbitals, out of 1 for each spin, with U = 2.5 eV on Fe and 2.7 eV on Mo: Fe, majority 0.99 × 5 and minority 0.24, 0.23, 0.10 × 2, 0.08; Mo, 0.42, 0.40, 0.39, 0.38, 0.37 in both spins."]}, "run_times": {"relaxation_and_ground_state": ["The learned potential PET-OMat, first guess at the structure, which DFT may not use (44 atoms): 19 s on 4 vCPUs (AMD EPYC).", "r²SCAN+U single point, 19 runs (spin-polarised): from 13 s (44 atoms, 24 k-points, light settings) to 2.7 min (88 atoms, 48 k-points) on 16 vCPUs (AMD EPYC), summing to 11 min.", "r²SCAN+U relaxation, 2 runs (spin-polarised): 39 s (44 atoms, 24 k-points, 8 steps) and 1.8 min (88 atoms, 18 k-points, 6 steps) on 16 vCPUs (AMD EPYC).", "r²SCAN+U single point (44 atoms, 24 k-points, light settings): 27 s on 16 vCPUs (AMD EPYC).", "r²SCAN+U single point with band energies, 3 runs (88 atoms, 48 k-points, spin-polarised): from 3.3 min (bands at 15 k-points) to 4.6 min (bands at 51 k-points) on 16 vCPUs (AMD EPYC), summing to 12 min.", "Together these used 7.1 vCPU-hours."]}}